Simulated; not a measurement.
{"formula": "Tl3Co(NO2)6", "space_group": "Fm-3", "property": "infrared spectrum", "method": {"name": "r²SCAN+U (U = 2.3 eV on Co), from the harmonic vibrations at Γ and the Born charges", "program": "dft", "known_error": "In our tests of r²SCAN on 200 measured infrared and Raman lines of 41 crystals, half of the frequencies were within 1.6% and nine in ten within 7%, soft ones worst, but no intensity was compared with a measurement."}, "notes": ["Only a few kinds of bond are examined in naming a mode's motion, so it may also stretch others.", "The lines are at their harmonic, transverse frequencies. Stability away from Γ wasn't calculated. Intensities are areas, averaged over directions and for a mole of the formula as it's written. A relative one has the largest as 100, and is null where symmetry forbids the line. Only the main shares of the kinetic energy are given.", "The values leave out spin–orbit coupling.", "The remaining notes are on the crystal's structure and ground state.", "In a compound of low-spin Fe, Co or Ni without moments, the gap in r²SCAN+U can be too wide as well as too narrow.", "With spin–orbit coupling a gap in r²SCAN+U is usually too narrow, so it needn't be nearer the real one than the gap without."], "structure": {"cell": {"a": 10.713}, "sites": [["Tl", "4a", 0, 0, 0], ["Tl", "8c", 0.25, 0.25, 0.25], ["Co", "4b", 0.5, 0.5, 0.5], ["N", "24e", 0.3184, 0, 0], ["O", "48h", 0, 0.0999, 0.2607]], "relaxed_in": "r²SCAN+U (U = 2.3 eV on Co)", "starting_structure": "a calculated one from the Materials Cloud three-dimensional crystals database, as copied in the data set Massive Atomic Diversity"}, "values": {"infrared_active_lines": 10, "strongest_line_cm-1": 1394, "its_intensity_km_per_mol": 5837, "total_intensity_km_per_mol": 10723, "highest_polar_longitudinal_frequency_cm-1": 1431, "lines": [{"frequency_cm-1": 27, "symmetry": "Tg", "relative_intensity": null, "raman_active": true, "kinetic_energy": "Tl 100%"}, {"frequency_cm-1": 34, "symmetry": "Tu", "relative_intensity": 3, "raman_active": false, "kinetic_energy": "Tl 76%"}, {"frequency_cm-1": 67, "symmetry": "Tg", "relative_intensity": null, "raman_active": true, "kinetic_energy": "O 81%, N 19%", "motion": "shifts NO₂ groups"}, {"frequency_cm-1": 73, "symmetry": "Tu", "relative_intensity": 5, "raman_active": false, "kinetic_energy": "Tl 58%, O 25%"}, {"frequency_cm-1": 93, "symmetry": "Eu", "relative_intensity": null, "raman_active": false, "kinetic_energy": "O 100%", "motion": "turns NO₂ groups"}, {"frequency_cm-1": 120, "symmetry": "Tg", "relative_intensity": null, "raman_active": true, "kinetic_energy": "O 99%", "motion": "turns NO₂ groups"}, {"frequency_cm-1": 129, "symmetry": "Tu", "relative_intensity": 0, "raman_active": false, "kinetic_energy": "O 84%", "motion": "shifts NO₂ groups"}, {"frequency_cm-1": 163, "symmetry": "Tg", "relative_intensity": null, "raman_active": true, "kinetic_energy": "O 84%, N 16%", "motion": "shifts NO₂ groups"}, {"frequency_cm-1": 180, "symmetry": "Au", "relative_intensity": null, "raman_active": false, "kinetic_energy": "O 100%", "motion": "turns NO₂ groups"}, {"frequency_cm-1": 185, "symmetry": "Tu", "relative_intensity": 0, "raman_active": false, "kinetic_energy": "O 77%", "motion": "shifts NO₂ groups"}, {"frequency_cm-1": 268, "symmetry": "Eg", "relative_intensity": null, "raman_active": true, "kinetic_energy": "O 74%, N 26%", "motion": "shifts NO₂ groups"}, {"frequency_cm-1": 275, "symmetry": "Tu", "relative_intensity": 7, "raman_active": false, "kinetic_energy": "O 72%, N 16%"}, {"frequency_cm-1": 299, "symmetry": "Tg", "relative_intensity": null, "raman_active": true, "kinetic_energy": "O 85%, N 15%", "motion": "turns NO₂ groups"}, {"frequency_cm-1": 302, "symmetry": "Ag", "relative_intensity": null, "raman_active": true, "kinetic_energy": "O 75%, N 25%", "motion": "shifts NO₂ groups"}, {"frequency_cm-1": 419, "symmetry": "Tu", "relative_intensity": 5, "raman_active": false, "kinetic_energy": "Co 46%, O 39%"}, {"frequency_cm-1": 545, "symmetry": "Tg", "relative_intensity": null, "raman_active": true, "kinetic_energy": "N 84%, O 16%", "motion": "turns NO₂ groups"}, {"frequency_cm-1": 640, "symmetry": "Tu", "relative_intensity": 0, "raman_active": false, "kinetic_energy": "N 79%", "motion": "turns NO₂ groups"}, {"frequency_cm-1": 829, "symmetry": "Eg", "relative_intensity": null, "raman_active": true, "kinetic_energy": "O 75%, N 25%", "motion": "bends NO₂ groups"}, {"frequency_cm-1": 834, "symmetry": "Tu", "relative_intensity": 7, "raman_active": false, "kinetic_energy": "O 75%, N 24%", "motion": "bends NO₂ groups"}, {"frequency_cm-1": 846, "symmetry": "Ag", "relative_intensity": null, "raman_active": true, "kinetic_energy": "O 79%, N 21%", "motion": "bends NO₂ groups"}, {"frequency_cm-1": 1342, "symmetry": "Eg", "relative_intensity": null, "raman_active": true, "kinetic_energy": "O 51%, N 49%", "motion": "stretches N–O symmetrically"}, {"frequency_cm-1": 1351, "symmetry": "Tu", "relative_intensity": 57, "raman_active": false, "kinetic_energy": "N 52%, O 48%", "motion": "stretches N–O symmetrically"}, {"frequency_cm-1": 1394, "symmetry": "Tu", "relative_intensity": 100, "raman_active": false, "kinetic_energy": "N 66%, O 34%", "motion": "stretches N–O antisymmetrically"}, {"frequency_cm-1": 1396, "symmetry": "Tg", "relative_intensity": null, "raman_active": true, "kinetic_energy": "N 65%, O 35%", "motion": "stretches N–O antisymmetrically"}, {"frequency_cm-1": 1419, "symmetry": "Ag", "relative_intensity": null, "raman_active": true, "kinetic_energy": "N 54%, O 46%", "motion": "stretches N–O symmetrically"}]}, "ground_state": {"method": "r²SCAN+U", "program": "dft", "energy_above_hull_meV_per_atom": 97, "magnetic_order": "none"}, "notes_on_the_results": {"notes": ["By symmetry, the optical modes are 3Ag + 3Eg + 7Tg, seen in Raman spectra alone; 10Tu, seen in infrared spectra alone; and Au + Eu, seen in neither.", "The Born charges, as means over directions and each element's atoms, are 1.85 for Tl, 0.94 for Co, 1.65 for N and −1.37 for O. A line's dipole needn't follow from the mean Born charges, since their principal values run from 0.13 to 2.95 for N and from −2.36 to −0.47 for O. A flat surface's strongest phonon polariton, at which the permittivity is −1, lies at 1422 cm⁻¹."]}, "run_times": {"this_property": ["r²SCAN+U DFPT Γ-point phonons, permittivity and Born charges with their ground state (22 atoms, 4×4×4 k-mesh, further k-points of its own for the field's response): 1.9 min on 16 vCPUs (Intel Xeon)."]}}